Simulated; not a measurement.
{"formula": "Ta3Si2", "space_group": "P4/mbm", "property": "optical response and colour of a metal", "method": {"name": "r²SCAN", "program": "dft", "known_error": "In our tests on 21 metals, its reflectance near 633 nm missed the measured one by 4 percentage points in the median, but by 19 to 28 in copper, TiN and AuAl₂, and in an earlier test by 38 in VN."}, "notes": ["The spectrum is that of independent particles, without local fields or spin–orbit coupling. The free electrons' damping isn't calculated, but taken as 0.1 eV. The transitions between bands are smeared by 0.1 eV, and their lifetimes, which would smooth peaks and dips, are left out.", "A reflectance is a flat surface's at normal incidence, and the colour is that of its mirror reflection in daylight. They and ε are means over polarisations. The film is free-standing and has that mean ε, and the sunlight is AM1.5G. The sphere is far smaller than the wavelength, and a value for a range is a mean over photon energy.", "The lowest plasmon is taken as the first energy at which ε₁ rises through zero with an ε₂ under 2, or under 5 if that zero is sharp. The strongest peak of energy loss can lie far higher. Over 8 eV ε₁ often grazes zero, so the plasmon can be many eV wide, and another zero could have counted. Its energy hasn't been tested against measurement."], "structure": {"cell": {"a": 6.68, "c": 3.5}, "sites": [["Ta", "2a", 0, 0, 0], ["Ta", "4h", 0.1707, 0.6707, 0.5], ["Si", "4g", 0.372, 0.872, 0]], "relaxed_in": "r²SCAN", "starting_structure": "a calculated one from the Open Quantum Materials Database"}, "values": {"unscreened_plasma_energy_of_free_electrons_eV": 4.22, "least_unscreened_plasma_energy_over_polarisations_eV": 2.99, "polarisation_of_plasmon_and_onset": "across c", "lowest_plasmon_eV": 21.29, "interband_onset_eV": null, "reflectance_percent": {"450 nm": 48, "550 nm": 55, "633 nm": 56, "650 nm": 57}, "permittivity_at_633_nm": {"ε1": -0.54, "ε2": 22}, "interband_ε2": {"0.5 eV": 61, "0.75 eV": 48, "1 eV": 37, "1.25 eV": 28, "1.5 eV": 28, "2 eV": 21, "3 eV": 14, "5 eV": 12}, "plasmonic_quality_−ε1/ε2_at_633_nm": 0.02, "colour_CIELAB": {"L*": 79, "a*": -1, "b*": 6, "C*": 6}, "sunlight_absorbed_by_an_opaque_piece_percent": 42, "daylight_through_a_10_nm_film_percent": 22, "width_of_hyperbolic_range_eV": 0.0, "absorption_of_a_small_sphere_in_water_um2_per_um3": {"400 to 700 nm": 14, "700 to 1350 nm": 4.7}, "mean_interband_ε2_from_800_to_2500_nm": 38}, "ground_state": {"method": "r²SCAN", "program": "dft", "energy_above_hull_meV_per_atom": 44, "magnetic_order": "none"}, "notes_on_the_results": {"notes": ["The free electrons' plasma energy is 4.22 eV (4.7 across c and 3.0 along c). The plasmon is given for light polarised across c, where the crystal conducts best. That polarisation's ε₁ first rises through zero at 1.37 eV, but with an ε₂ of 24 that is too damped to count as a plasmon. The lowest zero that is sharp, or has little loss, is the plasmon at 21.29 eV.", "For light polarised across c, the ε₂ of the transitions between bands is already over 1 at 0.3 eV, the lowest energy that is looked at, so no onset is given. A clear window, in which it stays under 1 just above the plasmon, is looked for only where the plasmon lies under 5 eV.", "The absorption of a small sphere of it in water has no strong, clear peak between 0.5 and 5 eV, but rises to 39 μm² per μm³ by 5 eV. The sphere's plasmon needs ε₁ near −3.5 and a small ε₂.", "From 5.56 eV to 7.56 eV, ε₁ is negative for one polarisation and positive for another, and that is the widest of several such stretches. But to count as hyperbolic it has to be larger in size than ε₂ in both, and no such range is 0.05 eV wide. Within that stretch it comes nearest at 6.33 eV, where ε is 1.4 + 11i across c and −1.6 + 12i along c."]}, "run_times": {"this_property": ["r²SCAN single point with independent-particle optics (10 atoms, 400 k-points, 78 empty bands): 15 min on 4 vCPUs (AMD EPYC)."]}}